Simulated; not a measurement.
{"subject": "Diffusion of one Bi adatom on Pt(111)", "series": ["Adatoms on Pt(111), in which the adatom changes", "Bi adatoms on metals' close-packed faces, in which the substrate's metal changes"], "substrate": "The cell has Pt₆₄ and one adatom, in 11.10 × 11.10 Å at 60°, and is 22.3 Å high. It was cut from the fcc crystal (a = 3.926 Å in r²SCAN+rVV10), with close-packed rows along x, and its lowest 32 atoms are held. The clean slab was relaxed in each semilocal method, also from one random shake, which found nothing lower by over 0.02 eV. No other reconstruction was tried, whatever the real face does.", "method": {"r²SCAN+rVV10": "Plane-wave PAW in the DFT code, with a cutoff of 570 eV (the middle of a smooth one), 3 × 3 k-points centred on Γ, Gaussian smearing of 0.15 eV extrapolated to zero, and a dipole correction. Sites and saddles were run without spin, unless a test of each found a lower magnetic state. Each site and saddle is converged to 0.03 eV/Å on DFT's own forces, and each saddle's DFT curvature along its path is negative or nearly zero, unless a doubt says otherwise. Forces had an SCF tolerance of 1e-6 eV an atom, which is looser than the default. Each energy had the default, and the program's search for lower electronic states.", "PBEsol": "Converged in the same way at its own lattice constant (-0.2%), with a cutoff of 420 eV. Its points began at r²SCAN+rVV10's, and it had no search of its own for other sites or paths.", "RPBE": "Converged in the same way at its own lattice constant (+1.7%), with a cutoff of 420 eV. Its points began at r²SCAN+rVV10's, and it had no search of its own for other sites or paths.", "search": "The learned potential PET-MAD-S v1.6.0 and then PET-OMAD-S v1.0.0, corrected to this case's 9 r²SCAN+rVV10 points, proposed the structures. From 6 unlike places it found 2 sites and traced 1 path between sites, and 4 exchanges with one surface atom, of which DFT followed the lowest if it came within about 0.6 eV of the hops. Every energy here is DFT's, but which sites a saddle joins, and the stability of each point in other directions, rest on that corrected potential. An exchange that DFT didn't follow can still end far below the adatom's lowest site.", "left_out": "The energies have no zero-point or thermal part, and no spin–orbit coupling. The cell is neutral, and the surface has no defects but those named."}, "known_errors": ["Against 87 measured barriers on flat faces, mostly of metals, r²SCAN+rVV10's median error is 26% (0.08 eV), more often too high than too low, which misses our mark of 20%. Between cases that share an adatom or a substrate and differ by over 0.1 eV, it has the right order in 169 of 186 pairs, with a mean error of 47% of the mean difference. The measurements have errors too, and those of different laboratories sometimes differ severalfold. On the 67 that all three have, the median errors are 25% in r²SCAN+rVV10, 26% in PBEsol and 19% in RPBE.", "Against 26 measured adsorption energies of metal atoms, nearly all on metals, r²SCAN+rVV10's median error is 26% (0.53 eV; always guessing the measured median gives 15%), and it binds too strongly in 21. That misses our mark of 10%.", "A harder search from other starts, begun on another potential, was made for 24 random cases of this sort. It changed none of 31 barriers by over 0.03 eV, and 2 more had a value in only one of the searches. Rearranged structures are only met by chance, and it met one over 0.1 eV below the usual search's lowest in 1 of those cases. In one its lowest site was 1.6 eV (20%) higher.", "In 15 random cases on flat metals, two more layers with a finer k-mesh and more vacuum changed barriers by a mean of 0.01 eV (2% of their mean size) and at most 0.03 eV, and adsorption energies by a mean of 0.04 eV (1% or less of their mean size) and at most 0.14 eV. In 1 case the larger cell gave no barrier. In one more the two cells' lowest sites were unlike structures, 2.8 eV apart.", "In 11 random cases on flat metals, a wider cell changed barriers by a mean of 0.01 eV (3% of their mean size) and at most 0.07 eV, and adsorption energies by a mean of 0.04 eV (1% of their mean size) and at most 0.11 eV. In one more the two cells' lowest sites were unlike structures, 1.1 eV apart."], "meanings": "An adsorption energy is from the clean slab and the free atom, and is negative where the atom binds. A barrier for hopping is the highest saddle on the lowest route that was found from the adatom's lowest site to a copy of it, less that site's energy. A structure counts as rearranged, and not as a site, if an atom of the slab has left its place, or if the adatom lies over 2 Å below where it would touch the slab from above (by covalent radii).", "doubts": ["Some of these results are doubtful; see the notes after them."], "energies_eV": {"barrier for hopping, in the easiest direction": {"r²SCAN+rVV10": 0.235, "PBEsol": 0.216, "RPBE": 0.205}, "adsorption energy": {"r²SCAN+rVV10": -4.617, "PBEsol": -4.79, "RPBE": -3.848}}, "agreement_between_methods": ["The barrier for hopping spans 0.030 eV among these 3 methods, or 14% of their mean size.", "The adsorption energy spans 0.942 eV among these 3 methods, or 21% of their mean size.", "They agree on the sign of each energy that more than one of them gives."], "rates_per_second": {"about": "At 25, 100, 250 and 400 °C, for crossing one copy of that saddle from the site that its barrier counts from, by transition-state theory with no tunnelling or recrossing. Every method takes r²SCAN+rVV10's prefactors, which treat the adatom alone, on a held slab, as a quantum harmonic oscillator. The prefactors haven't been checked against measurements, and an error of 0.1 eV in a barrier changes a rate 49-fold at 25 °C and 5.6-fold at 400 °C.", "hopping, in the easiest direction": {"prefactor": "1.7e12, 1.7e12, 1.7e12, 1.7e12 (from vibrations of 2.1, 2.1 and 4.4 THz at the site, and 2.7 and 4.3 THz across the saddle)", "r²SCAN+rVV10": "1.8e8, 1.1e9, 9.3e9, 3.0e10", "PBEsol": "3.8e8, 2.1e9, 1.4e10, 4.1e10", "RPBE": "5.8e8, 2.9e9, 1.8e10, 5.0e10", "fastest_over_slowest": "3.2, 2.5, 1.9, 1.7"}}, "routes_in_r²SCAN+rVV10": {"barrier for hopping, in the easiest direction": "Routes of this height span the whole plane. On the corrected potential one of them has 2 moves, of 1.6 and 1.6 Å, and advances by (1.4, -2.4) Å."}, "sites_and_saddles_in_r²SCAN+rVV10": {"lowest site": {"place": "an fcc hollow (above no atom of the second layer)", "nearest_neighbours_A": "3 Pt at 2.65", "height_over_the_clean_slab's_outermost_atom_A": 2.12, "most_displaced_atom_of_the_slab": "Pt, by 0.11 Å", "adatom's_Bader_charge_e": 0.79, "adatom's_Hirshfeld_moment_muB": 0.0, "change_in_the_work_function_eV": -0.78, "atoms_around_the_adatom_A": "Bi 0.00 0.00 0.00; Pt 1.45 -0.84 -2.05; Pt -1.46 -0.84 -2.04; Pt 0.00 1.68 -2.04; Pt 0.00 -3.24 -2.11; Pt 2.81 1.62 -2.12; Pt -2.81 1.62 -2.11"}, "saddle of the hop": {"energy_over_the_lowest_site_eV": 0.235, "place": "a bridge", "nearest_neighbours_A": "2 Pt at 2.59, 2 Pt at 3.07", "height_over_the_clean_slab's_outermost_atom_A": 2.09, "most_displaced_atom_of_the_slab": "Pt, by 0.15 Å", "adatom's_Bader_charge_e": 0.79, "adatom's_Hirshfeld_moment_muB": 0.0, "change_in_the_work_function_eV": -0.77, "adatom's_rough_share_of_the_motion_along_the_path": 0.9, "atoms_around_the_adatom_A": "Bi 0.00 0.00 0.00; Pt 1.53 0.01 -2.09; Pt -1.53 0.01 -2.09; Pt 0.00 -2.36 -1.96; Pt 0.00 2.37 -1.95; Pt 2.81 -2.42 -2.10; Pt -2.81 -2.43 -2.10; Pt 2.81 2.44 -2.08; Pt -2.81 2.44 -2.08"}, "other site 1": {"energy_over_the_lowest_site_eV": 0.021, "place": "an hcp hollow (above an atom of the second layer)", "nearest_neighbours_A": "3 Pt at 2.65", "height_over_the_clean_slab's_outermost_atom_A": 2.12, "most_displaced_atom_of_the_slab": "Pt, by 0.11 Å", "adatom's_Bader_charge_e": 0.81, "adatom's_Hirshfeld_moment_muB": 0.0, "change_in_the_work_function_eV": -0.8, "atoms_around_the_adatom_A": "Bi 0.00 0.00 0.00; Pt 1.46 0.84 -2.05; Pt 0.00 -1.68 -2.05; Pt -1.45 0.84 -2.05; Pt -2.80 -1.62 -2.12; Pt 0.00 3.24 -2.12; Pt 2.80 -1.62 -2.12"}}, "clean_surface": {"work_function_eV": {"r²SCAN+rVV10": 5.83, "PBEsol": 5.81, "RPBE": 5.55}, "top_layer's_d_band_centre_from_the_Fermi_level_eV": {"r²SCAN+rVV10": {"Pt": -2.36}}}, "free_atom": {"moment_muB": {"r²SCAN+rVV10": 3.0, "PBEsol": 3.0, "RPBE": 3.0}}, "notes_on_the_results": {"doubts": ["For the lowest site, saddle of the hop, other site 1 and clean slab, the program warned in r²SCAN+rVV10 that it couldn't rule out a lower magnetic state."]}, "run_times": ["r²SCAN+rVV10 relaxation of a bulk metal in the DFT code (1 atoms): 10 s on 8 vCPUs (AMD EPYC).", "r²SCAN+rVV10 relaxation of a clean slab (64 atoms): 1,161 s on 16 vCPUs (AMD EPYC).", "search for sites and paths on the learned potential PET-MAD-S v1.6.0 (65 atoms): 128 s on 8 vCPUs (Intel Xeon).", "r²SCAN+rVV10 single points that steer the search in the DFT code, 2 runs (65 atoms): 12 to 39 s each on one H100.", "search for sites and paths on the learned potential PET-OMAD-S v1.0.0, corrected to the DFT points so far, 2 runs (65 atoms): 78 to 106 s each on 8 vCPUs (Intel Xeon).", "r²SCAN+rVV10 points that settle a minimum, and its search for lower states, in the DFT code, 2 runs (65 atoms): 65 to 83 s each on one H100.", "r²SCAN+rVV10 points that settle a saddle, and its search for lower states, in the DFT code (65 atoms): 87 s on one H100.", "r²SCAN+rVV10 single point of a clean slab, with the search for lower states, in the DFT code (64 atoms): 1,027 s on 16 vCPUs (AMD EPYC).", "r²SCAN+rVV10 states of a free atom in the DFT code (1 atoms): 66 s on 8 vCPUs (AMD EPYC).", "r²SCAN+rVV10 single points for the adatom's vibrations in the DFT code, 2 runs (65 atoms): 27 to 33 s each on one H100.", "PBEsol relaxation of a bulk metal in the DFT code (1 atoms): 7 s on 8 vCPUs (AMD EPYC).", "PBEsol relaxation of a clean slab, 2 runs (64 atoms): 21 to 217 s each on 16 vCPUs (AMD EPYC).", "PBEsol single point of a clean slab, with the search for lower states, in the DFT code (64 atoms): 193 s on 16 vCPUs (AMD EPYC).", "PBEsol states of a free atom in the DFT code (1 atoms): 13 s on 8 vCPUs (AMD EPYC).", "PBEsol points that settle a minimum, and its search for lower states, in the DFT code, 2 runs (65 atoms): 24 s each on one H100.", "PBEsol points that settle a saddle, and its search for lower states, in the DFT code (65 atoms): 31 s on one H100.", "RPBE relaxation of a bulk metal in the DFT code (1 atoms): 8 s on 8 vCPUs (AMD EPYC).", "RPBE relaxation of a clean slab, 2 runs (64 atoms): 15 to 217 s each on 16 vCPUs (AMD EPYC).", "RPBE single point of a clean slab, with the search for lower states, in the DFT code (64 atoms): 237 s on 16 vCPUs (AMD EPYC).", "RPBE states of a free atom in the DFT code (1 atoms): 14 s on 8 vCPUs (AMD EPYC).", "RPBE points that settle a minimum, and its search for lower states, in the DFT code, 2 runs (65 atoms): 28 to 32 s each on one H100.", "RPBE points that settle a saddle, and its search for lower states, in the DFT code (65 atoms): 32 s on one H100."]}